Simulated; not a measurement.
{"formula": "CsBeMnSe3", "space_group": "Cmcm", "property": "band gap", "method": {"name": "HSE06, without phonons or spin–orbit coupling", "program": "dft", "known_error": "In our tests HSE06 and r²SCAN disagreed on which magnets are half-metals, as on Co₂MnSi and Co₂FeSi, and we have no test of one spin's gap against measurement."}, "notes": ["HSE06 exaggerates a metal's splitting of the spins, and can make a half-metal of one that really has no such gap, or no moments.", "The calculation keeps the crystal's symmetry, so it could miss a gap that needs orbitals or charges to order, or atoms to pair.", "The remaining notes are on the crystal's structure and ground state.", "Without a U, r²SCAN+rVV10 can turn an insulating sulfide or selenide with moments into a metal, as r²SCAN did GaV₄S₈ in our tests, though most such metals had no gap in HSE06 either.", "r²SCAN+rVV10 can give a metal moments that are too large, or that the real one lacks, and can choose the wrong order."], "caution": "The crystal's structure or ground state is in some doubt; see the notes after the results.", "values": {"band_gap_eV": 0.0, "gap_of_one_spin_eV": 2.91}, "structure": {"cell": {"a": 3.746, "b": 15.764, "c": 10.144}, "sites": [["Cs", "4c", 0, 0.2626, 0.25], ["Be", "4c", 0, 0.5367, 0.25], ["Mn", "4a", 0, 0, 0], ["Se", "4c", 0, 0.954, 0.25], ["Se", "8f", 0, 0.3936, 0.5588]], "relaxed_in": "r²SCAN+rVV10", "starting_structure": "a calculated one from the Open Quantum Materials Database"}, "ground_state": {"method": "r²SCAN+rVV10", "program": "dft", "energy_above_hull_meV_per_atom": 35, "band_gap_eV": 0.0, "magnetic_order": "ferromagnetic", "kind_of_order_is_decided_in_this_method": false}, "notes_on_the_results": {"notes": ["It is a half-metal in HSE06: the minority spin has a gap of 2.91 eV, with the Fermi level about 0.6 eV above the gap's lower edge.", "In r²SCAN+rVV10 it is a half-metal too.", "The remaining notes are on the crystal's structure and ground state.", "The magnetic order is undecided, since the lowest states are too close to rank with confidence."]}, "run_times": {"this_property": ["HSE06 single point with band energies (12 atoms, 81 k-points, bands at 9 k-points, spin-polarised): 2.2 min on 16 vCPUs (Intel Xeon).", "HSE06 single point with band energies (12 atoms, 81 k-points, bands at 9 k-points, spin-polarised): 84 s on 32 vCPUs (Intel Xeon).", "PBEsol+U single point, 2 runs (12 atoms, 10 k-points, spin-polarised): 11 to 14 s each on 4 vCPUs (Intel Xeon).", "PBEsol+U search for the lowest filling of the orbitals (12 atoms, 10 k-points, spin-polarised, light settings): 16 s on 4 vCPUs (Intel Xeon).", "Together these used 82 vCPU-minutes."]}}